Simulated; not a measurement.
{"property": "adsorption energy", "adsorbate": "Hf(NMe2)4", "adsorbate_name": "tetrakis(dimethylamido)hafnium", "adsorbate_formula": "C8H24HfN4", "surface": "TiN(111), with a full layer of NH in the places of the next N", "series": ["Adsorption of compounds of Hf on TiN(111), with a full layer of NH in the places of the next N, changing the ligands", "Adsorption of the compounds M(NMe2)4 on TiN(111), with a full layer of NH in the places of the next N, changing the central atom M", "Adsorption of Hf(NMe2)4 on NHx-ended nitrides, changing the nitride", "Adsorption of Hf(NMe2)4 on TiN(111), changing how the surface is ended"], "definition": "The energy of the slab with one adsorbate, less those of the relaxed clean slab and the free adsorbate, so that a negative one means binding. It has no zero-point, thermal or spin–orbit term.", "method": "Plane-wave PAW DFT, with a dipole correction and Gaussian smearing of 0.2 eV, extrapolated to none. r²SCAN+rVV10 relaxed the slabs at a cutoff of 570 eV with a shifted 2×2 mesh, and their energies are single points with a shifted 3×3 mesh. rev-vdW-DF2 and vdW-DF2 each relaxed the lowest structure and its references again, with no search of its own (so a looser form may be lower in it) and with the slab scaled to its own lattice, at 510 eV (570 for vdW-DF2). The free adsorbate is in a box, at Γ with 0.01 eV of smearing, relaxed from a conformer that the learned potential OrbMol chose. The DFT code's cutoffs are the middle of a smooth edge, and its single points have its search for lower electronic states. The slab's runs have no spin.", "slab": "The slab was cut from the bulk crystal, with 7 atomic layers, of which 4 are Ti. The lowest 3 are held at the bulk's places. A held layer of O covers its back. Its pattern was then repeated in a wider cell. Its cell has 76 Ti, 76 N, 19 H and 19 O, and one adsorbate on one side, which is 0.68 per nm².", "search": "The learned potential PET-MAD with D3 and another learned potential proposed poses from 240 starts and 48 further moves. DFT took a few steps in 10 trials, and went on to relax 4. The search was for the whole molecule, and didn't look for its reactions, whose products may lie much lower. Starts were put in contact, so a barrier may lie between the gas and a structure here.", "known_errors": "This sort of face wasn't checked against measurements. On others r²SCAN+rVV10 mostly bound small adsorbates too strongly, with mean errors of 23% for atoms, radicals and CO on bare metals, 31% for other molecules there and 41% on bare conducting compounds. Against the RPA on its own structures, on Cu, Ru, Mo and TiN, r²SCAN+rVV10 bound molecules more strongly by 0.42 eV on average (44%, in 38 cases), and atoms and radicals by 0.45 eV (12%, in 17). rev-vdW-DF2 did so by 21% and 13%. In 70 random cases, two searches that were at least as thorough as this one differed by over 0.05 eV in five (by up to 1.2 eV, or about 50%), and in a sixth only one of them found a minimum with the molecule whole. So a lower structure is missed in a few per cent or more. In 25 cases, 1.3 to 2 times the area moved the energy by 0.02 eV on average (1%), and 0.19 at most. On ten metallic faces two more held layers moved CO's and O's energies by 0.06 eV on average (2%), and by 0.13 at most.", "notes": ["The full, ordered layer is an idealised ending."], "adsorption_energy_eV": {"r²SCAN+rVV10": -0.87, "rev-vdW-DF2": -0.71, "vdW-DF2": -0.73}, "agreement": "The 3 functionals agree on the sign. They span 0.16 eV, or 18% of r²SCAN+rVV10's value.", "log10_of_the_desorption_rate_per_s": {"about": "Only an estimate, which takes the binding energy for the barrier. Its prefactor of 1e16 per second is assumed, and could be off by two or three powers of ten. Each 0.1 eV of error in the energy is about another, and r²SCAN+rVV10 mostly binds too strongly, so the true rate is probably higher, and may lie outside the range. A reaction may come first.", "150 °C": {"r²SCAN+rVV10": 6, "range_over_the_functionals": [6, 8]}, "300 °C": {"r²SCAN+rVV10": 8, "range_over_the_functionals": [8, 10]}}, "in_r²SCAN+rVV10": {"geometry": {"about": "A bond here is a distance within 0.4 Å of the sum of two covalent radii, or 0.3 Å with H.", "binding": "No atom of it is within bonding distance of the surface, and it has no ordinary hydrogen bond.", "pair_that_comes_nearest_to_a_bond_ang": {"adsorbate Hf to surface H": 3.39}, "height_of_its_lowest_C_over_the_outermost_N_ang": 3.06, "its_most_changed_bonds_free_and_adsorbed_ang": {"Hf–N": [[2.034, 2.046], [2.034, 2.042], [2.035, 2.03], [2.034, 2.031]]}, "largest_move_in_the_slab_but_for_H_ang": {"Ti": 0.02}, "shortest_distance_to_its_periodic_images_ang": 5.82}, "parts_of_the_energy_eV": {"straining_the_slab": 0.03, "straining_the_adsorbate": 0.13, "between_its_periodic_images_without_the_slab": -0.01, "joining_the_two_in_those_shapes": -1.02}, "rVV10's_term_within_the_whole_eV": -0.74, "bader_charges_e": {"net_on_the_adsorbate's_atoms": 0.02}, "dipole_of_the_free_adsorbate_debye": 0.01, "work_function_clean_and_covered_eV": [2.49, 2.52], "other_relaxed_structures": [{"binding": "No atom of it is within bonding distance of the surface, and it has no ordinary hydrogen bond.", "energy_from_the_same_zero_eV": -0.83}], "structure": {"about": "In Å, from the slab's nearest atom, with z along the outward normal.", "cell_ang": [[13.02, 0.0, 0.0], [-6.51, 11.276, 0.0], [0.0, 0.0, 34.0]], "adsorbate": ["Hf 1.28 -4.49 3.00", "C -1.46 -3.50 2.76", "N -0.10 -3.12 2.43", "C -0.03 -1.73 2.05", "H -1.89 -2.85 3.54", "H -2.13 -3.46 1.88", "H -1.50 -4.53 3.15", "H -0.70 -1.50 1.21", "H 0.99 -1.47 1.73", "H -0.31 -1.06 2.89", "C 1.36 -5.52 5.95", "N 1.14 -4.42 5.04", "C 0.89 -3.19 5.77", "H 0.49 -5.69 6.60", "H 1.54 -6.45 5.39", "H 2.22 -5.36 6.61", "H 0.68 -2.36 5.08", "H 1.74 -2.90 6.40", "H 0.01 -3.29 6.43", "C -0.32 -7.10 2.08", "N 0.89 -6.41 2.48", "C 1.97 -7.34 2.75", "H -1.10 -6.39 1.81", "H -0.70 -7.75 2.89", "H -0.14 -7.73 1.20", "H 2.85 -6.82 3.13", "H 1.68 -8.09 3.50", "H 2.27 -7.88 1.84", "C 4.34 -4.59 2.06", "N 3.16 -3.88 2.49", "C 3.50 -2.55 2.97", "H 4.08 -5.56 1.62", "H 4.88 -4.03 1.27", "H 5.05 -4.75 2.89", "H 2.62 -2.05 3.39", "H 4.26 -2.58 3.76", "H 3.88 -1.91 2.16"], "nearest_atoms_of_the_slab": ["H 0.00 0.00 0.00", "H -1.82 -7.80 0.00", "H 1.04 -9.04 0.01", "H 5.84 -5.45 0.00", "H 5.47 -2.39 0.01", "H -2.49 -1.85 0.01", "H 3.40 -7.20 0.02", "H 0.30 -3.14 0.01", "H 2.98 -4.15 0.00", "H 0.73 -5.97 0.01", "H -2.07 -4.82 0.02", "H 2.73 -1.28 0.02", "N -0.03 -0.06 -1.01", "N -1.75 -7.79 -1.01", "N 1.00 -8.97 -1.01", "N 5.80 -5.42 -1.01", "N -2.43 -1.85 -1.00", "N 5.45 -2.44 -1.01", "N 0.31 -3.04 -1.01", "N 0.66 -6.00 -1.00", "N 3.04 -4.22 -1.01", "N 3.39 -7.19 -1.00", "N -2.09 -4.82 -1.00", "N 2.71 -1.26 -1.00", "H 3.74 -10.16 0.01", "H -4.83 -3.63 0.01", "H 5.11 0.52 0.01", "Ti -0.72 -9.17 -2.07"]}}, "as_the_other_functionals_relaxed_it": {"rev-vdW-DF2": {"lattice_longer_by_percent": 0.1, "distance_from_its_Hf_to_H_ang": 3.44}, "vdW-DF2": {"lattice_longer_by_percent": 2.5, "distance_from_its_H_to_H_ang": 2.14}}, "orbital_levels_from_the_vacuum_eV": {"about": "An empty level within 1.2 eV of the vacuum is left out.", "r²SCAN+rVV10": {"free_adsorbate": {"highest_filled": -4.74}}}, "runs_below": "They are those on the slab with its adsorbate, and any that ran out of memory. The references' had like inputs, and are left out with their warnings. The first steps were stopped after six on purpose, which the DFT code can call a failure.", "run_times": ["run in the DFT code that needed more memory, 9 runs: 73 to 454 s each on 8 vCPUs (AMD EPYC).", "relaxations with a learned potential, and not DFT (227 atoms): 46 s on one shared H100.", "search for poses with the learned potential PET-MAD-S 1.6.0 and D3 (227 atoms): 3,419 s on 16 vCPUs (AMD EPYC).", "r²SCAN+rVV10 first steps from several poses in the DFT code, 3 runs (227 atoms): 991 to 1,941 s each on 16 vCPUs (AMD EPYC).", "r²SCAN+rVV10 relaxation, 4 runs (227 atoms): 177 to 1,775 s each on 16 vCPUs (AMD EPYC).", "r²SCAN+rVV10 single point, 3 runs (227 atoms): 389 to 739 s each on 32 vCPUs (AMD EPYC).", "rev-vdW-DF2 relaxation (227 atoms): 1,287 s on 16 vCPUs (AMD EPYC).", "rev-vdW-DF2 single point (227 atoms): 112 s on 32 vCPUs (AMD EPYC).", "vdW-DF2 relaxation (227 atoms): 875 s on 16 vCPUs (AMD EPYC).", "vdW-DF2 single point (227 atoms): 170 s on 32 vCPUs (Intel Xeon)."]}